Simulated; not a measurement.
{"formula": "TiRh5As", "space_group": "P4/mmm", "property": "Bader charges", "method": {"name": "r²SCAN, with Bader's analysis of the density", "program": "our DFT code", "known_error": "In our tests on over 100 crystals, our DFT code's and VASP's mean charges of an element differed by 0.01 e in the median, and by about 0.3 e at most, in perchlorates, where our DFT code's match a calculation with all the electrons."}, "notes": ["Sites are numbered by element in the order of the structure's list, and are given only where an element's atoms differ by 0.05 e or more.", "A Bader charge is not an oxidation state: in a salt it's usually smaller, and in an alloy it also counts how the atoms share the space.", "Our own script averages the atoms' charges, and gives any maximum of the density on a bond between two like atoms of a non-metal or metalloid to those atoms.", "Electrons between the atoms, as in an electride, count as an atom's unless the density has a maximum there."], "structure": {"cell": {"a": 3.902, "c": 6.728}, "sites": [["Ti", "1a", 0, 0, 0], ["Rh", "1c", 0.5, 0.5, 0], ["Rh", "4i", 0, 0.5, 0.277], ["As", "1d", 0.5, 0.5, 0.5]], "relaxed_in": "r²SCAN", "starting_structure": "a calculated one from the Alexandria database"}, "values": {"mean_charges_e": {"Ti": 1.59, "Rh": -0.33, "As": 0.07}, "charges_of_unlike_sites_e": {"Rh1": -0.41, "Rh2": -0.31}, "mean_basin_volumes_Å3": {"Ti": 8.9, "Rh": 16.0, "As": 13.5}}, "ground_state": {"method": "r²SCAN", "program": "our DFT code", "energy_above_hull_meV_per_atom": 43, "magnetic_order": "none"}, "run_times": {"this_property": ["Our DFT code, r²SCAN single point with Bader charges (7 atoms, 810 k-points): 14 s on 4 vCPUs (AMD EPYC)."]}}